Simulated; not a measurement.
{"formula": "MnRhSb", "space_group": "F-43m", "property": "surface energy and work function", "of": {"face": "(1 1 0)", "termination": "MnRhSb, with MnRhSb at 2.16 Å beneath it as cut"}, "method": {"name": "r²SCAN on a slab", "program": "dft", "known_error": "In our r²SCAN tests on four faces of Fe and Ni, work functions were 0.25 to 1.0 eV too low, and Fe's mean surface energy matched measurement; other magnets' are untested."}, "notes": ["The slab was started in the crystal's magnetic order, and no other was tried at the face.", "The surface stress is rough: in our test on one face of a metal, it went from 0.8 to 1.9 N/m with the mesh and the thickness.", "The moments are sizes, for each element's outermost atoms, however deep those lie. Each is within a sphere whose radius is about 0.4 of its atom's shortest bond, so a change in that bond at the face changes the value by that alone.", "The cut breaks 15.2 Mn–Sb (3.05 Å), 7.6 Mn–Rh (2.64 Å) and 7.6 Rh–Sb (2.64 Å) bonds per nm², for the two new faces together.", "The slab is bare and stoichiometric. A learned potential (PET-OMat) chose its cut and starting positions, from which r²SCAN relaxed it. A reconstruction may have been missed, and no other thickness was tried.", "The values leave out spin–orbit coupling.", "The remaining notes are on the crystal's structure and ground state.", "A real form can lie above another if it is made at high pressure or temperature. DFT can also misrank two forms, as r²SCAN puts rutile above anatase, and hcp Co above bcc.", "r²SCAN can give a metal moments that are too large, or that the real one lacks, and can choose the wrong order.", "r²SCAN's large moments on Mn made several metals' volumes over 5% too large in our tests."], "caution": "The crystal's structure or ground state is in some doubt; see the notes after the results.", "structure": {"cell": {"a": 6.101}, "sites": [["Mn", "4a", 0, 0, 0], ["Rh", "4c", 0.25, 0.25, 0.25], ["Sb", "4b", 0.5, 0.5, 0.5]], "relaxed_in": "r²SCAN", "starting_structure": "a measured one from the Crystallography Open Database", "slab": {"atoms": 15, "thickness_A": 10.8, "surface_cell": {"a": 4.31, "b": 6.1, "gamma": 90.0}}}, "values": {"surface_energy_J_per_m2": 1.22, "work_function_eV": 4.41, "tensile_surface_stress_averaged_over_directions_N_per_m": 0.7, "outer_atoms_move_out_from_slab_middle_A": {"Mn": -0.08, "Rh": -0.12, "Sb": 0.04}, "moment_within_spheres_of_topmost_atoms_μB": {"Mn": 4.13}, "their_moment_within_spheres_in_the_crystal_μB": {"Mn": 3.94}}, "ground_state": {"method": "r²SCAN", "program": "dft", "energy_above_hull_meV_per_atom": 27, "magnetic_order": "ferromagnetic", "kind_of_order_is_decided_in_this_method": false}, "notes_on_the_results": {"notes": ["The remaining notes are on the crystal's structure and ground state.", "The crystal lies 27 meV per atom above another structure of this formula, one built by analogy with a form of MnCoSb, in space group Fm-3m.", "The magnetic order is undecided, since the lowest states are too close to rank with confidence."]}, "run_times": {"this_property": ["The learned potential PET-OMat, first guess at the structure, which DFT may not use (3 atoms): 7 s on 4 vCPUs (AMD EPYC).", "The learned potential PET-OMat, screening and relaxations of candidate slabs, 3 runs (at most 96 atoms): from 26 s (1 face) to 68 s (7 faces) on 16 vCPUs (AMD EPYC), summing to 2.0 min.", "r²SCAN relaxation in a fixed cell, 5 runs (spin-polarised, cell with vacuum): from 21 s (12 atoms, 81 k-points, 4 steps) to 71 s (24 atoms, 45 k-points, 5 steps) on 16 vCPUs (AMD EPYC), summing to 3.8 min.", "r²SCAN single point, 7 runs (spin-polarised): from 24 s (12 atoms, 169 k-points, cell with vacuum) to 1.7 min (6 atoms, 2,002 k-points) on 16 vCPUs (AMD EPYC), summing to 6.6 min.", "r²SCAN single point, 3 runs (3 atoms, spin-polarised): from 79 s (3,211 k-points) to 2.5 min (3,627 k-points) on 4 vCPUs (AMD EPYC), summing to 5.3 min.", "Together these used 3.7 vCPU-hours.", "These runs were for 5 cuts of its faces together."]}}